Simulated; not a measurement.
{"formula": "CaZnGe", "space_group": "P-6m2", "property": "Bader charges", "method": {"name": "r²SCAN, with Bader's analysis of the density", "program": "our DFT code", "known_error": "In our tests on over 100 crystals, our DFT code's and VASP's mean charges of an element differed by 0.01 e in the median, and by about 0.3 e at most, in perchlorates, where our DFT code's match a calculation with all the electrons."}, "notes": ["Sites are numbered by element in the order of the structure's list, and are given only where an element's atoms differ by 0.05 e or more.", "A Bader charge is not an oxidation state: in a salt it's usually smaller, and in an alloy it also counts how the atoms share the space.", "Our own script averages the atoms' charges, and gives any maximum of the density on a bond between two like atoms of a non-metal or metalloid to those atoms.", "Electrons between the atoms, as in an electride, count as an atom's unless the density has a maximum there."], "caution": "The crystal's structure or ground state is in some doubt; see the notes after the results.", "structure": {"cell": {"a": 4.229, "c": 12.68}, "sites": [["Ca", "1a", 0, 0, 0], ["Ca", "2g", 0, 0, 0.3347], ["Zn", "1d", "1/3", "2/3", 0.5], ["Zn", "2i", "2/3", "1/3", 0.1663], ["Ge", "1f", "2/3", "1/3", 0.5], ["Ge", "2h", "1/3", "2/3", 0.1718]], "relaxed_in": "r²SCAN", "starting_structure": "a calculated one from the Open Quantum Materials Database"}, "values": {"mean_charges_e": {"Ca": 1.42, "Zn": -0.17, "Ge": -1.25}, "charges_of_unlike_sites_e": {"Zn1": -0.13, "Zn2": -0.19}, "mean_basin_volumes_Å3": {"Ca": 14.6, "Zn": 20.3, "Ge": 30.6}}, "ground_state": {"method": "r²SCAN", "program": "our DFT code", "energy_above_hull_meV_per_atom": 19, "magnetic_order": "none"}, "notes_on_the_results": {"notes": ["The remaining notes are on the crystal's structure and ground state.", "The crystal lies 19 meV per atom above another structure of this formula, one from the Materials Project in space group P6_3/mmc."]}, "run_times": {"this_property": ["Our DFT code, r²SCAN single point with Bader charges (9 atoms, 576 k-points): 73 s on 4 vCPUs (Intel Xeon)."]}}